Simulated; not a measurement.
{"formula": "SiP", "space_group": "Cmc2_1", "property": "a calculation that gave no result", "of": "the cohesive energy", "method": {"name": "diffusion Monte Carlo on cohesion, starting from the crystal as relaxed in r²SCAN+rVV10", "program": "Quantum ESPRESSO 7.5; QMCPACK 4.4.0", "in_general": "Fixed-node diffusion Monte Carlo on LDA's orbitals with ccECP pseudopotentials, extrapolated from two supercells and two time steps, without vibrations or spin–orbit coupling. In our tests this set-up missed twelve simple crystals' measurements without zero-point energy (Goldzak et al., 2022) by 0.05 eV per atom on average and 0.12 at most. r²SCAN's average was 0.06. This set-up missed some compounds of Ti or later groups' metals by up to 0.8. Quantum ESPRESSO gives the crystal's orbitals and size corrections, and QMCPACK its energy. The free atoms are QMCPACK's on PySCF's orbitals, or PySCF's alone for H, Li, Be, Na and Mg. Our own scripts extrapolate the energies."}, "notes": ["Its times may leave out other runs that it had begun."], "structure": {"cell": {"a": 3.518, "b": 20.508, "c": 13.827}, "sites": [["Si", "4a", 0, 0.0599, 0], ["Si", "4a", 0, 0.1707, 0.0416], ["Si", "4a", 0, 0.2021, 0.6129], ["Si", "4a", 0, 0.205, 0.4438], ["Si", "4a", 0, 0.4326, 0.9288], ["Si", "4a", 0, 0.4356, 0.0981], ["P", "4a", 0, 0.0004, 0.6401], ["P", "4a", 0, 0.1138, 0.3521], ["P", "4a", 0, 0.2311, 0.9018], ["P", "4a", 0, 0.3106, 0.6423], ["P", "4a", 0, 0.3444, 0.1897], ["P", "4a", 0, 0.4589, 0.3993]], "relaxed_in": "r²SCAN+rVV10", "starting_structure": "a measured one from the Crystallography Open Database"}, "notes_on_the_results": {"notes": ["The calculation failed on SiP in Cmc2_1. In one of its supercells the walk, or the fit of its trial wavefunction, was unstable."]}, "run_times": {"this_calculation": ["Quantum ESPRESSO, LDA ground states without and with the KZK finite-size correction (24 atoms, 24 k-points, 90 Ry cutoff): 2.5 min on 16 vCPUs (AMD EPYC)."]}}